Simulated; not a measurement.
{"film": "NiAl", "face": "NiAl(110)", "precursor": "Ni(iPr-amd)2", "co_reactants": ["Al(CH3CH(CH2)CH3)3"], "abbreviations": {"CH3CH(CH2)CH3": "isobutyl, C4H9", "HiPr-amd": "N,N'-diisopropylacetamidine, C8H18N2", "iPr-amd": "N,N'-diisopropylacetamidinate, C8H17N2"}, "about": "A calculated cycle of thermal atomic layer deposition (ALD), in growth on one face of the film itself, so it says nothing of nucleation on another material. Its values are calculated, and use a measurement only where they say so. The precursor and the process may never have been tried, and volatility wasn't calculated. * marks an adsorbed species, (g) a gas and (s) a solid. Formulas show which atoms are joined, and no multiple bonds.", "caveat": "In rev-vdW-DF2's tests of this slab with Cl, CO and an adatom, a finer k-mesh than the energies' moved an energy of adsorption by up to 0.02 eV (1.2%), a wider cell (where the site was the same) by 0.01 eV (1.1%), and more held layers by 0.04 eV (2.9%), where the percentages are of those energies' mean size.", "series": ["Thermal ALD on NiAl(110) with Al(CH3CH(CH2)CH3)3, in which the metal's precursor changes", "Thermal ALD on NiAl(110) from Ni(iPr-amd)2, in which the co-reactant changes", "Thermal ALD from Ni(iPr-amd)2 and Al(CH3CH(CH2)CH3)3, in which the film or its face changes"], "conditions": "Ni(iPr-amd)2 at 10 Pa for 2 s, then Al(CH3CH(CH2)CH3)3 at 100 Pa for 10 s, each followed by 5 s in vacuum.", "method": {"slab": "The slab was cut from the crystal at rev-vdW-DF2's lattice (a = 2.881 Å), and is 6.2 Å thick, with its lowest 50% of atoms held and Al and Ni outermost. In rev-vdW-DF2 it had the lowest surface energy of 8 endings of 5 low-index faces that aren't polar, each in its smallest cell, at chemical potentials midway between those of the film's equilibria with its two neighbouring solids.", "dft": "Plane-wave PAW DFT in our DFT code. Each adsorbed fragment and each step was calculated alone on a slab about 11 to 14 Å wide. Learned potentials proposed poses and paths, and rev-vdW-DF2 gave the structures and the adsorbates' harmonic vibrations. r²SCAN+rVV10, optB88-vdW and RPBE are single points on those. optB88-vdW is close kin to rev-vdW-DF2, so their agreement shows little. RPBE has no dispersion, and can leave a molecule unbound on those structures, which acts as a false barrier to its landing, so its kinetics means little for bulky precursors.", "network": "The steps were listed by rule: the loss of each ligand, the scissions of small fragments, chosen transfers of H and of ligands, and the ways to volatile products. A step outside that list may be faster. A metal complex or silane that any of our cycles doses is taken only in the pose in which it lands, even where a step makes it on the face. Some have a form that is lower by 0.2 to about 2 eV, so such a step can be far too slow. A larger ligand breaks down only by the one or two routes that a rough search with the learned potential PET-MAD found easiest, and takes H in one order. That choice matters: for one Ru precursor, adding other cycles' carbon fragments cut the growth 7 to 600 times, and the precursor's own deposition thousands of times. The co-reactant by itself runs on all this cycle's steps, which depend on the precursor's ligands, so its own deposit, and whether growth counts as self-limited, can differ greatly between cycles on one face.", "rates": "Harmonic transition-state theory, on the adsorbates' own modes less a saddle's lowest, with those under 50 cm⁻¹ raised to that, and ideal gases with their full entropy. There's no tunnelling, and equivalent paths count once. Diffusion and a molecule's landing in its adsorbed state are assumed to have no barrier. An atom joins or leaves a solid, with no barrier, as a bare adatom. On a flat face a lone one usually lies well above the solid, so the last ligand may leave more easily at a real step or island. A metal atom can also do so with one of the face's O, as at a kink, and in a further run with one halogen. Either can give etching, which may or may not be real. Where DFT's layers of a compound film's own elements, or of Al or Zn, gather into islands, atoms also pass straight between those and the solids, which can speed etching as well as growth, though a step's values are a lone adatom's. Other atoms first have to leave theirs.", "simulation": "Our own mean-field rate equations, with 15 sites a nm² and nothing fitted to measurements, ran from the clean face for up to 100 cycles. Residues can go on building up for thousands, so even a growth that isn't marked as still changing may later fall, or stop. By-products never return, one with a metal, Si or B but no C or H leaves no faster than its vapour pressure in that functional allows (where it isn't also a reactant, and the calculated solids and 100 Pa of O2 can make it up; RPBE's is often many powers of ten above the others', and can give false etching), and the face keeps its structure. In a cycle, residues stay on top and block the face, and a solid that their chemical potentials favour is only noted. The precursor was also run by itself, on the steps that all its cycles on this face share, and once more with its metal's carbides, nitrides, oxides and phosphides free to grow and one atomic layer of the film within reach. Any carbon of its own can also become graphite, with no barrier, in a third such run, and in no other. In those three its own O, and its N except on a nitride, are crowded as its other fragments are. No other solid has a surface of its own, so the model can miss the growth of an oxide that ends a real window. The cycles ended sooner only where they repeated exactly, or were very slow to integrate. Any others are marked as still changing if their deposit varied by over 5% plus 0.005 atoms a nm² in the last 30, unless they swing. A swing's mean can depend on the time steps. The metal and each calculated compound of the film's two elements can grow, with no barrier to nucleation or to mixing, though a bare metal atom reaches a compound only through its pure solid, and one atomic layer of the earlier film can react in each cycle, or in the whole of a reactant's run by itself. Many windows rest on that depth. Bare foreign adatoms that are under 1e-20 a site name no solid, unless the face also holds islands of them, or bare carbon chains.", "crowding": "A fragment's binding weakens as in DFT's layers of it, or of one with the same two or more atoms other than H, and steeply beyond the densest, which a small cell can make too sharp for a large ligand. Any other, and NH3, is raised by the layer's spreading pressure times its van der Waals footprint, and if it's volatile by at most its binding. Any attraction in DFT's layers is left out, unless single atoms gather into islands. A gas with a calculated vapour pressure counts as volatile above 1e-4 Pa, a sharp switch that can itself start or stop the growth. Only this cycle's own layers lend their curves, so another cycle on this face may crowd the same fragment differently. A molecule that may lie on top of the layer takes almost no room, so one that evaporates slowly can pile up past a layer. A metal complex's saddle is raised as its reactants are, and any other by the mean of its two sides. There are no hydrogen bonds between unlike species, so NH3 and H2O are hindered too much. In 5678 of our rev-vdW-DF2 calculations of a fragment or a saddle in a layer of another, made after this rule was chosen, the mean rise was 0.52 eV, and 0.80 eV by this rule, whose mean error was 0.50 eV (77% of the rises' mean size). 40% of those layers were of O, CO, Cl or F, and 75% on pure metals. A full layer can jam, since a step's products need their whole size in it, which can give a false lack of growth. Growth can be very sensitive to those sizes: making one residue 7% smaller cut one cycle's a hundredfold, and giving fragments that differ only in H their own sizes, in place of one, moved some onsets by over 200 K, in several functionals alike. The model also assumes that H crowds only H, that bare metal atoms crowd only each other, that a co-reactant's own O, N, halogen, Si, B, Al or Zn species crowd only each other (but for O beside a halide or oxide precursor), and that all the rest crowd each other. In DFT's layers those groups do crowd each other. The assumption stands in for a real layer's defects and for reactions on top of it, so the groups' amounts can add up to more than a real face holds. One further run has a single group. Where a layer was calculated in two cells, and its lone fragment binds more strongly in the wider one than in the narrower, that gain is left out, as is any smaller repulsion."}, "checks_against_measurements": ["This model missed our pass mark against published processes (70% of each outcome right, and temperatures within 50 K, better than guessing their median and 75% in order). So did an earlier version, whose cases guided its changes. It ran at its own doses, on flat faces, and is fitted to no case, but wasn't built blind to any. Growth counted, self-limited or not, at any temperature that the paper tried, unless one foreign solid stayed favoured. The figures are rev-vdW-DF2's. Its new cases are too few for a pass. Of 6 processes that grew the metal, it grew it in 3, but all of those are just old cases with one more dose. In 6 that grew an oxide or a nitride, it grew no metal, but nothing else either. For 7 precursors, its temperatures of decomposition were a mean 219 K from the published ones (42% of the absolute temperature; +162 K with its sign), or 120 K (23%; +40 K) if their carbon can become graphite, against 85 K for guessing their median. Many of the published ones are only upper bounds, and one is disputed. On the old cases, which are no test of the changes, it grew the metal in 19 of the 24 that did (RPBE in 4, and rev-vdW-DF2 in 2 if every adsorbate crowds every other), and wrongly in 3 of the 11 that didn't. It was off by 78 K (16%; +58 K) in 18 lowest reported temperatures of growth, against 47 K for guessing, and by 267 K (50%; +255 K) in 8 of decomposition, or 126 K (24%; +37 K) with graphite, against 86 K. Temperatures outside 50 to 650 °C count as those ends, and without graphite 9 of the 15 precursors didn't decompose below 650 °C. Most of the processes that grew the metal burn the ligands of Ru, Rh or Ir, and none confirms the model's growth from a chloride, or of a silicide or an aluminide.", "Against the tabulated enthalpies of 26 whole reactions of 12 precursors (halides, carbonyls and RuO₄), for each molecule of precursor, the mean absolute error was 1.57 eV (47% of the mean size) in rev-vdW-DF2, 1.59 (47%) in r²SCAN+rVV10, 1.94 (57%) in optB88-vdW and 1.76 (52%) in RPBE. Every one was too far uphill in every method, so the methods' spread doesn't show this error. VASP repeated three of them in all but RPBE, and was a further 0.05 to 0.36 eV uphill (2% to 13% of the error). In rev-vdW-DF2, 93 differences between them of over 0.3 eV (5.1 on average) were 15% off, and 95% had the right sign. So rev-vdW-DF2 missed our pass mark (0.5 eV and 15%). For 3 that burn two precursors' ligands, the mean absolute error was 5.53 eV (8.9% of the mean size) in rev-vdW-DF2, 4.46 (7.1%) in r²SCAN+rVV10, 5.67 (9.1%) in optB88-vdW and 4.88 (7.8%) in RPBE. So rev-vdW-DF2 missed our pass mark (the same).", "Against 15 barriers of small molecules on Ru, Rh, Ir and NiAl, derived from measurements (three are those of functionals that match molecular beams, one of them RPBE), the mean absolute error was 0.41 eV (46% of the mean size) in rev-vdW-DF2, 0.50 (55%) in r²SCAN+rVV10, 0.35 (39%) in optB88-vdW and 0.16 (18%) in RPBE. On average rev-vdW-DF2 put the 7 from the gas 0.56 eV (77%) too low, the 5 splittings on the surface 0.29 eV (31%) too low and the 3 recombinations 0.28 eV (22%) too high. In rev-vdW-DF2, 29 differences between them of over 0.2 eV (0.87 on average) were 58% off, and 86% had the right sign. So rev-vdW-DF2 missed our pass mark (0.2 eV and 25%, with differences under 50% off and 85% right in sign). RPBE met it. Trends between faces are barely tested. No measured case had a halogen, a precursor or a large ligand, or was on Mo or a silicide.", "Against 9 binding energies of H, O and small molecules on Ru, Rh and Ir, derived from measurements, the mean absolute error was 0.33 eV (29% of the mean size) in rev-vdW-DF2, 0.49 (43%) in r²SCAN+rVV10, 0.33 (29%) in optB88-vdW and 0.29 (25%) in RPBE. In rev-vdW-DF2, all of them were too strong. RPBE's error is mostly that of NH₃ and two alkanes, which it binds too weakly or not at all. In rev-vdW-DF2, 7 differences between them of over 0.2 eV (0.61 on average) were 25% off, and 100% had the right sign. So rev-vdW-DF2 missed our pass mark (0.2 eV and 25%, with differences under 50% off and 85% right in sign). Trends between faces are barely tested. No measured case had a halogen, a precursor or a large ligand, or was on Mo or a compound."], "this_network": {"fragments": 91, "steps": {"with a saddle": 127, "with an estimated top": 1}, "layers": 15}, "how_steps_are_given": "Each functional's list is the reaction energy and the barrier (electronic, in eV), and log10 of the rate constant per second at 200, 300 and 400 °C. All are for the bare face, and count from reactants that lie apart, so crowding changes them. A rate is the constant times each reactant's coverage, and a landing's is for one site at its dose's pressure. The bonds and the prefactor are rev-vdW-DF2's, and the prefactor goes with the electronic barrier at 300 °C. The lists of fastest steps rank only scissions, chosen transfers and desorption, and not additions or most other reverse steps, which may be faster.", "cycle": {"simulation": "rev-vdW-DF2's at 400 °C", "outcome": "the cycles deposit an excess of the co-reactant's metal, with solid C favoured; the co-reactant by itself, from the clean face, goes on depositing its own metal", "route": "A closed route for one unit of film, which doesn't run at any useful rate. It's pieced together from the commonest steps in any of that simulation's cycles, with a preference for taking up a co-reactant and for ordinary by-products.", "net": {"reaction": "Ni(iPr-amd)2(g) + Al(CH3CH(CH2)CH3)3(g) → NiAl(s) + HiPr-amd(g) + 2 CH3C(CH2)CH3(g) + CH3CHCH2(g) + 2 CH3CCH(g) + CH3CN(g) + HCN(g) + 9/2 H2(g)", "electronic energy, and free energy at 200, 300 and 400 °C with each gas at 1 bar, in eV": {"rev-vdW-DF2": [8.29, -0.91, -2.52, -4.13], "r²SCAN+rVV10": [9.26, 0.07, -1.54, -3.15], "optB88-vdW": [8.34, -0.86, -2.47, -4.08], "RPBE": [5.81, -3.39, -5.0, -6.61]}, "agreement": "The functionals agree on the sign at 300 °C, where they differ by up to 3.46 eV, or 120% of its mean size.", "by_other_methods": {"about": "Enthalpy at 298 K, partly from measurement. The gases and the solid's free atoms are in each method, in Gaussians, with rev-vdW-DF2's vibrations. The atoms condense by their elements' measured enthalpies of sublimation (CRC Handbook, 2000), and a compound forms from its elements in rev-vdW-DF2. It has no spin–orbit coupling, whose lowering of a heavy atom would put deposition further downhill. No rate or simulation uses it. Against the tabulated enthalpies of 12 reductions of gaseous halides and oxides by H₂, the mean absolute error was 0.46 eV (20% of the mean size) in ωB97M-V, 0.55 (23%) in ωB97M(2) and 0.35 (15%) in CCSD(T). So ωB97M-V missed our pass mark (0.5 eV and 15%). On the 26 reactions by which the slabs' methods were checked, the mean absolute error was 0.72 eV (21% of the mean size) in ωB97M-V, 0.85 (25%) in ωB97M(2) and 0.32 (9.4%) in CCSD(T). On the 3 that burn ligands, the mean absolute error was 1.68 eV (2.7% of the mean size) in ωB97M-V, 1.68 (2.7%) in ωB97M(2) and 0.32 (2.1%) in CCSD(T) (on the 1 that gave a value). No scored case had Rh or Ir. The double hybrid ωB97M(2) can break down on Ni and Co complexes: it gives 4.0 eV for Ni(CO)4 → Ni + 4 CO, over twice CCSD(T)'s 1.9. No scored case had Co.", "enthalpy_at_25_°C_eV": {"ωB97M-V": 7.13, "ωB97M(2)": 7.25}}}, "doses": [{"dose": "Ni(iPr-amd)2", "sum": "Ni(iPr-amd)2(g) + Al* → NiAl(s) + HiPr-amd(g) + CH3CHCH2(g) + CH3CCH(g) + CH3CN(g) + 3/2 H2(g) + N*", "steps": [{"step": "Ni(iPr-amd)2(g) → Ni(iPr-amd)2*", "rev-vdW-DF2": [-2.07, 0.0, 3.6, 3.6, 3.6], "r²SCAN+rVV10": [-2.23, 0.0, 3.6, 3.6, 3.6], "optB88-vdW": [-2.36, 0.0, 3.6, 3.6, 3.6], "RPBE": [1.0, 1.0, -15.9, -13.9, -12.5]}, {"step": "Ni(iPr-amd)2* → Ni(iPr-amd)* + iPr-amd*", "rev-vdW-DF2": [-1.42, 0.21, 10.8, 11.2, 11.4], "r²SCAN+rVV10": [-1.31, 0.03, 12.6, 12.7, 12.7], "optB88-vdW": [-1.35, 0.19, 11.0, 11.3, 11.6], "RPBE": [-1.85, 0.27, 10.1, 10.6, 10.9], "bonds_at_the_saddle": "Ni–N 2.82 Å", "log10_prefactor": 13.0}, {"step": "Ni(iPr-amd)* → Ni(CH3CH(CH2)NC(CH3)NCH(CH3)CH3)* + H*", "rev-vdW-DF2": [0.47, 0.75, 6.1, 7.3, 8.1], "r²SCAN+rVV10": [0.25, 0.74, 6.3, 7.4, 8.2], "optB88-vdW": [0.59, 0.84, 5.1, 6.5, 7.4], "RPBE": [0.84, 0.85, 4.8, 6.1, 7.1], "bonds_at_the_saddle": "C–H 1.58 Å", "log10_prefactor": 13.9}, {"step": "Ni(CH3CH(CH2)NC(CH3)NCH(CH3)CH3)* → Ni* + CH3CH(CH2)NC(CH3)NCH(CH3)CH3*", "rev-vdW-DF2": [0.2, 0.42, 7.8, 8.6, 9.2], "r²SCAN+rVV10": [0.34, 0.56, 6.3, 7.4, 8.1], "optB88-vdW": [0.17, 0.42, 7.9, 8.7, 9.2], "RPBE": [0.34, 0.71, 4.8, 6.1, 7.1], "bonds_at_the_saddle": "Ni–N 3.12 Å", "log10_prefactor": 12.3}, {"step": "CH3CH(CH2)NC(CH3)NCH(CH3)CH3* → CH3CH(CH3)NC(CH3)N* + CH3CHCH2*", "rev-vdW-DF2": [-0.24, 0.75, 5.7, 7.1, 8.1], "r²SCAN+rVV10": [-0.3, 0.79, 5.4, 6.8, 7.8], "optB88-vdW": [-0.23, 0.71, 6.2, 7.5, 8.4], "RPBE": [-0.33, 0.94, 3.7, 5.4, 6.7], "bonds_at_the_saddle": "C–N 2.11 Å", "log10_prefactor": 13.7}, {"step": "CH3CH(CH3)NC(CH3)N* → CH3C(CH3)NC(CH3)N* + H*", "rev-vdW-DF2": [0.64, 1.01, 3.4, 5.0, 6.1], "r²SCAN+rVV10": [0.52, 0.98, 3.7, 5.2, 6.3], "optB88-vdW": [0.76, 1.11, 2.3, 4.1, 5.3], "RPBE": [0.81, 1.31, 0.2, 2.3, 3.8], "bonds_at_the_saddle": "C–H 1.79 Å", "log10_prefactor": 13.8}, {"step": "CH3C(CH3)NC(CH3)N* → CH3C(CH2)NC(CH3)N* + H*", "rev-vdW-DF2": [0.08, 0.69, 7.2, 8.2, 8.9], "r²SCAN+rVV10": [0.06, 0.74, 6.7, 7.8, 8.6], "optB88-vdW": [0.04, 0.7, 7.1, 8.1, 8.8], "RPBE": [0.03, 0.84, 5.6, 6.9, 7.8], "bonds_at_the_saddle": "C–H 1.69 Å", "log10_prefactor": 14.3}, {"step": "CH3C(CH2)NC(CH3)N* → CH3C(CH)NC(CH3)N* + H*", "rev-vdW-DF2": [-0.01, 0.68, 5.9, 6.9, 7.7], "r²SCAN+rVV10": [-0.24, 0.53, 7.5, 8.2, 8.8], "optB88-vdW": [0.13, 0.84, 4.2, 5.5, 6.4], "RPBE": [0.38, 1.07, 1.7, 3.5, 4.7], "bonds_at_the_saddle": "C–H 1.62 Å", "log10_prefactor": 12.9}, {"step": "CH3C(CH)NC(CH3)N* → CH3C(CH)N* + CH3CN*", "rev-vdW-DF2": [0.34, 1.36, -0.4, 2.0, 3.7], "r²SCAN+rVV10": [0.19, 1.37, -0.5, 2.0, 3.7], "optB88-vdW": [0.35, 1.34, -0.1, 2.2, 3.9], "RPBE": [0.39, 1.5, -1.8, 0.8, 2.7], "bonds_at_the_saddle": "N–C 2.05 Å", "log10_prefactor": 14.0}, {"step": "CH3C(CH)N* → CH3C(C)N* + H*", "rev-vdW-DF2": [0.48, 1.0, 3.7, 5.3, 6.5], "r²SCAN+rVV10": [0.42, 1.0, 3.6, 5.3, 6.5], "optB88-vdW": [0.52, 1.05, 3.2, 4.9, 6.1], "RPBE": [0.57, 1.1, 2.6, 4.4, 5.7], "bonds_at_the_saddle": "C–H 1.69 Å", "log10_prefactor": 14.1}, {"step": "iPr-amd* + H* → HiPr-amd*", "rev-vdW-DF2": [0.2, 0.8, 4.5, 6.0, 7.0], "r²SCAN+rVV10": [0.35, 0.91, 3.4, 5.1, 6.2], "optB88-vdW": [0.17, 0.84, 4.1, 5.7, 6.8], "RPBE": [-0.3, 0.78, 4.8, 6.2, 7.2], "bonds_at_the_saddle": "N–H 1.40 Å", "log10_prefactor": 13.1}, {"step": "HiPr-amd* → HiPr-amd(g)", "rev-vdW-DF2": [1.4, 1.4, 4.6, 7.1, 8.8], "r²SCAN+rVV10": [1.47, 1.47, 3.9, 6.4, 8.2], "optB88-vdW": [1.56, 1.56, 3.0, 5.7, 7.6], "RPBE": [0.05, 0.05, 13.0, 13.1, 13.1], "log10_prefactor": 19.4}, {"step": "CH3C(C)N* → CH3CC* + N*", "rev-vdW-DF2": [0.04, 1.23, 1.0, 3.3, 4.9], "r²SCAN+rVV10": [-0.06, 1.27, 0.6, 2.9, 4.6], "optB88-vdW": [0.0, 1.18, 1.7, 3.8, 5.3], "RPBE": [0.15, 1.2, 1.4, 3.6, 5.2], "bonds_at_the_saddle": "C–N 2.08 Å", "log10_prefactor": 14.1}, {"step": "CH3CHCH2* → CH3CHCH2(g)", "rev-vdW-DF2": [0.42, 0.42, 13.0, 13.1, 13.1], "r²SCAN+rVV10": [0.55, 0.55, 11.7, 12.5, 13.1], "optB88-vdW": [0.38, 0.38, 13.0, 13.1, 13.1], "RPBE": [-0.35, 0.0, 13.0, 13.1, 13.1], "log10_prefactor": 16.7}, {"step": "CH3CC* + H* → CH3CCH*", "rev-vdW-DF2": [-0.39, 0.94, 3.6, 5.4, 6.7], "r²SCAN+rVV10": [-0.33, 0.98, 3.2, 5.1, 6.4], "optB88-vdW": [-0.42, 1.0, 3.0, 4.9, 6.2], "RPBE": [-0.5, 0.85, 4.6, 6.2, 7.3], "bonds_at_the_saddle": "C–H 1.58 Å", "log10_prefactor": 13.7}, {"step": "CH3CCH* → CH3CCH(g)", "rev-vdW-DF2": [2.01, 2.01, -3.4, 0.2, 2.7], "r²SCAN+rVV10": [2.29, 2.29, -6.5, -2.4, 0.5], "optB88-vdW": [1.94, 1.94, -2.7, 0.8, 3.2], "RPBE": [1.13, 1.13, 5.8, 7.8, 9.2], "log10_prefactor": 17.8}, {"step": "CH3CN* → CH3CN(g)", "rev-vdW-DF2": [1.11, 1.11, 5.4, 7.4, 8.7], "r²SCAN+rVV10": [1.38, 1.38, 2.6, 5.0, 6.7], "optB88-vdW": [1.07, 1.07, 5.9, 7.8, 9.1], "RPBE": [0.13, 0.13, 13.0, 13.1, 13.1], "log10_prefactor": 17.2}, {"step": "2 H* → H2*", "times": "3/2", "note": "Its top is the highest of several saddles.", "rev-vdW-DF2": [0.57, 0.78, 5.4, 6.9, 7.9], "r²SCAN+rVV10": [0.86, 0.87, 4.4, 6.1, 7.3], "optB88-vdW": [0.44, 0.78, 5.5, 7.0, 8.0], "RPBE": [0.36, 0.74, 5.8, 7.3, 8.3], "bonds_at_the_saddle": "H–H 1.26 Å", "log10_prefactor": 13.8}, {"step": "H2* → H2(g)", "times": "3/2", "rev-vdW-DF2": [0.04, 0.04, 11.8, 11.7, 11.6], "r²SCAN+rVV10": [0.04, 0.04, 11.8, 11.7, 11.6], "optB88-vdW": [0.05, 0.05, 11.6, 11.6, 11.5], "RPBE": [-0.01, 0.0, 12.3, 12.1, 11.9], "log10_prefactor": 12.0}, {"step": "Ni* → Ni(s)", "reaction_energy_eV": {"rev-vdW-DF2": -0.96, "r²SCAN+rVV10": -1.2, "optB88-vdW": -0.92, "RPBE": -0.87}}, {"step": "Ni(s) + Al* → NiAl(s)", "reaction_energy_eV": {"rev-vdW-DF2": -1.5, "r²SCAN+rVV10": -1.62, "optB88-vdW": -1.43, "RPBE": -1.6}}]}, {"dose": "Al(CH3CH(CH2)CH3)3", "sum": "Al(CH3CH(CH2)CH3)3(g) + N* → Al* + 2 CH3C(CH2)CH3(g) + CH3CCH(g) + HCN(g) + 3 H2(g)", "steps": [{"step": "Al(CH3CH(CH2)CH3)3(g) → Al(CH3CH(CH2)CH3)3*", "rev-vdW-DF2": [-1.25, 0.0, 4.8, 4.7, 4.7], "r²SCAN+rVV10": [-1.38, 0.0, 4.8, 4.7, 4.7], "optB88-vdW": [-1.36, 0.0, 4.8, 4.7, 4.7], "RPBE": [0.62, 0.62, -8.0, -6.7, -5.7]}, {"step": "Al(CH3CH(CH2)CH3)3* → Al(CH3CH(CH2)CH3)2* + CH3CH(CH2)CH3*", "rev-vdW-DF2": [-0.3, 0.08, 11.7, 11.8, 11.9], "r²SCAN+rVV10": [-0.39, 0.05, 12.0, 12.1, 12.1], "optB88-vdW": [-0.25, 0.13, 11.2, 11.4, 11.5], "RPBE": [-0.35, 0.24, 10.0, 10.4, 10.7], "bonds_at_the_saddle": "Al–C 2.82 Å", "log10_prefactor": 12.5}, {"step": "Al(CH3CH(CH2)CH3)2* → Al(CH3CH(CH2)CH3)* + CH3CH(CH2)CH3*", "rev-vdW-DF2": [0.37, 0.48, 6.7, 7.6, 8.2], "r²SCAN+rVV10": [0.24, 0.39, 7.7, 8.4, 8.9], "optB88-vdW": [0.46, 0.54, 6.1, 7.1, 7.8], "RPBE": [0.24, 0.57, 5.9, 6.9, 7.6], "bonds_at_the_saddle": "Al–C 3.13 Å", "log10_prefactor": 11.8}, {"step": "Al(CH3CH(CH2)CH3)* → Al* + CH3CH(CH2)CH3*", "rev-vdW-DF2": [1.25, 1.49, -3.2, -0.5, 1.3], "r²SCAN+rVV10": [1.39, 1.65, -4.9, -2.0, 0.1], "optB88-vdW": [1.27, 1.51, -3.4, -0.7, 1.2], "RPBE": [1.66, 1.9, -7.5, -4.1, -1.7], "bonds_at_the_saddle": "Al–C 3.27 Å", "log10_prefactor": 12.6}, {"step": "CH3CH(CH2)CH3* → CH3C(CH2)CH3* + H*", "times": "2", "rev-vdW-DF2": [-0.07, 0.66, 7.2, 8.3, 9.0], "r²SCAN+rVV10": [-0.09, 0.73, 6.5, 7.6, 8.5], "optB88-vdW": [-0.07, 0.66, 7.2, 8.2, 8.9], "RPBE": [-0.14, 0.74, 6.3, 7.5, 8.3], "bonds_at_the_saddle": "C–H 1.66 Å", "log10_prefactor": 14.0}, {"step": "CH3CH(CH2)CH3* → CH3CH(CH)CH3* + H*", "rev-vdW-DF2": [0.29, 0.74, 6.2, 7.4, 8.2], "r²SCAN+rVV10": [0.16, 0.68, 6.9, 8.0, 8.7], "optB88-vdW": [0.38, 0.83, 5.2, 6.6, 7.5], "RPBE": [0.46, 0.9, 4.5, 6.0, 7.0], "bonds_at_the_saddle": "C–H 1.82 Å", "log10_prefactor": 13.9}, {"step": "CH3CH(CH)CH3* → CH3CH(C)CH3* + H*", "rev-vdW-DF2": [-0.33, 0.32, 10.7, 11.2, 11.5], "r²SCAN+rVV10": [-0.41, 0.3, 10.9, 11.4, 11.7], "optB88-vdW": [-0.29, 0.38, 10.1, 10.7, 11.1], "RPBE": [-0.24, 0.4, 9.8, 10.4, 10.9], "bonds_at_the_saddle": "C–H 1.59 Å", "log10_prefactor": 14.0}, {"step": "CH3C(CH2)CH3* → CH3C(CH2)CH3(g)", "times": "2", "rev-vdW-DF2": [0.49, 0.49, 11.0, 11.7, 12.2], "r²SCAN+rVV10": [0.55, 0.55, 10.4, 11.2, 11.8], "optB88-vdW": [0.57, 0.57, 10.2, 11.1, 11.7], "RPBE": [-0.18, 0.0, 13.0, 13.1, 13.1], "log10_prefactor": 16.1}, {"step": "CH3CH(C)CH3* → CH3C(C)CH3* + H*", "rev-vdW-DF2": [0.14, 0.77, 6.4, 7.6, 8.5], "r²SCAN+rVV10": [0.04, 0.7, 7.1, 8.2, 9.0], "optB88-vdW": [0.21, 0.85, 5.5, 6.9, 7.9], "RPBE": [0.18, 0.9, 5.0, 6.4, 7.5], "bonds_at_the_saddle": "C–H 1.68 Å", "log10_prefactor": 14.4}, {"step": "CH3C(C)CH3* → CH3C(C)CH2* + H*", "rev-vdW-DF2": [0.42, 1.14, 0.4, 2.3, 3.6], "r²SCAN+rVV10": [0.26, 1.11, 0.7, 2.6, 3.9], "optB88-vdW": [0.53, 1.23, -0.6, 1.5, 2.9], "RPBE": [0.68, 1.32, -1.5, 0.7, 2.3], "bonds_at_the_saddle": "C–H 1.53 Å", "log10_prefactor": 12.3}, {"step": "CH3C(C)CH2* → CH3C(C)CH* + H*", "rev-vdW-DF2": [0.19, 1.07, 3.0, 4.7, 6.0], "r²SCAN+rVV10": [0.13, 1.08, 2.8, 4.6, 5.9], "optB88-vdW": [0.19, 1.07, 3.0, 4.7, 6.0], "RPBE": [0.34, 1.23, 1.2, 3.3, 4.7], "bonds_at_the_saddle": "C–H 1.79 Å", "log10_prefactor": 14.1}, {"step": "CH3C(C)CH* → CH3CCH* + C*", "rev-vdW-DF2": [0.04, 1.0, 2.9, 4.7, 5.9], "r²SCAN+rVV10": [-0.11, 0.91, 3.9, 5.5, 6.7], "optB88-vdW": [0.05, 1.06, 2.2, 4.2, 5.5], "RPBE": [0.11, 1.07, 2.2, 4.1, 5.5], "bonds_at_the_saddle": "C–C 2.03 Å", "log10_prefactor": 13.5}, {"step": "CH3CCH* → CH3CCH(g)", "values": "as above"}, {"step": "2 H* → H2*", "times": "3", "values": "as above"}, {"step": "H2* → H2(g)", "times": "3", "values": "as above"}, {"step": "H* + N* → NH*", "rev-vdW-DF2": [-0.43, 1.31, -0.5, 1.9, 3.6], "r²SCAN+rVV10": [-0.34, 1.45, -1.9, 0.7, 2.6], "optB88-vdW": [-0.49, 1.34, -0.8, 1.7, 3.4], "RPBE": [-0.57, 1.26, 0.0, 2.4, 4.0], "bonds_at_the_saddle": "N–H 1.53 Å", "log10_prefactor": 13.5}, {"step": "NH* + C* → CNH*", "rev-vdW-DF2": [0.33, 1.34, -1.1, 1.4, 3.2], "r²SCAN+rVV10": [0.4, 1.42, -2.0, 0.7, 2.5], "optB88-vdW": [0.42, 1.41, -1.8, 0.8, 2.6], "RPBE": [0.29, 1.36, -1.3, 1.2, 3.0], "bonds_at_the_saddle": "C–N 1.88 Å", "log10_prefactor": 13.2}, {"step": "CNH* → CN* + H*", "rev-vdW-DF2": [-0.06, 0.93, 4.9, 6.4, 7.5], "r²SCAN+rVV10": [-0.19, 0.95, 4.7, 6.3, 7.4], "optB88-vdW": [-0.07, 0.96, 4.7, 6.2, 7.3], "RPBE": [-0.08, 0.91, 5.1, 6.6, 7.6], "bonds_at_the_saddle": "N–H 1.49 Å", "log10_prefactor": 14.6}, {"step": "CN* + H* → HCN*", "rev-vdW-DF2": [0.02, 1.04, 1.9, 3.8, 5.2], "r²SCAN+rVV10": [0.13, 1.22, -0.1, 2.2, 3.8], "optB88-vdW": [0.0, 1.04, 1.8, 3.7, 5.1], "RPBE": [-0.01, 1.07, 1.5, 3.5, 4.9], "bonds_at_the_saddle": "C–H 1.45 Å", "log10_prefactor": 12.9}, {"step": "HCN* → HCN(g)", "rev-vdW-DF2": [1.23, 1.23, 4.2, 6.4, 7.9], "r²SCAN+rVV10": [1.52, 1.52, 1.1, 3.8, 5.7], "optB88-vdW": [1.16, 1.16, 4.9, 7.0, 8.4], "RPBE": [0.42, 0.42, 12.9, 13.1, 13.1], "log10_prefactor": 17.2}]}]}, "competing_reactions": {"fastest_steps_of_each_reactant_and_ligand": {"Ni(iPr-amd)2*": [{"step": "Ni(iPr-amd)2* → Ni(iPr-amd)* + iPr-amd*", "values": "as above"}, {"step": "Ni(iPr-amd)2* + H* → Ni(iPr-amd)* + HiPr-amd*", "note": "Its top is the highest of several saddles.", "rev-vdW-DF2": [-1.22, 0.49, 7.6, 8.6, 9.2], "r²SCAN+rVV10": [-0.97, 0.64, 6.1, 7.3, 8.1], "optB88-vdW": [-1.18, 0.55, 7.0, 8.1, 8.8], "RPBE": [-2.15, 0.6, 6.5, 7.6, 8.4], "bonds_at_the_saddle": "Ni–N 1.99 Å, N–H 1.46 Å", "log10_prefactor": 12.9}, {"step": "Ni(iPr-amd)2* → Ni(CH3CH(CH2)NC(CH3)NCH(CH3)CH3)(iPr-amd)* + H*", "rev-vdW-DF2": [-0.84, 0.97, 3.9, 5.5, 6.6], "r²SCAN+rVV10": [-0.94, 0.77, 6.1, 7.2, 8.1], "optB88-vdW": [-0.71, 1.09, 2.6, 4.4, 5.7], "RPBE": [-0.17, 1.24, 1.0, 3.1, 4.5], "bonds_at_the_saddle": "C–H 1.60 Å", "log10_prefactor": 14.0}, {"step": "Ni(iPr-amd)2* → Ni(iPr-amd)2(g)", "rev-vdW-DF2": [2.07, 2.07, -0.2, 3.6, 6.2], "r²SCAN+rVV10": [2.23, 2.23, -1.9, 2.2, 5.0], "optB88-vdW": [2.36, 2.36, -3.3, 1.0, 4.0], "RPBE": [-1.0, 0.0, 13.0, 13.1, 13.1], "log10_prefactor": 21.8}], "Al(CH3CH(CH2)CH3)3*": [{"step": "Al(CH3CH(CH2)CH3)3* → Al(CH3CH(CH2)CH3)2* + CH3CH(CH2)CH3*", "values": "as above"}, {"step": "Al(CH3CH(CH2)CH3)3* → Al(CH3CH(CH2)CH3)3(g)", "rev-vdW-DF2": [1.25, 1.25, 5.8, 8.0, 9.6], "r²SCAN+rVV10": [1.38, 1.38, 4.4, 6.9, 8.6], "optB88-vdW": [1.36, 1.36, 4.6, 7.0, 8.7], "RPBE": [-0.62, 0.0, 13.0, 13.1, 13.1], "log10_prefactor": 19.0}], "iPr-amd*": [{"step": "iPr-amd* → CH3CH(CH2)NC(CH3)NCH(CH3)CH3* + H*", "rev-vdW-DF2": [0.41, 1.2, 1.0, 3.0, 4.4], "r²SCAN+rVV10": [0.22, 1.14, 1.6, 3.5, 4.8], "optB88-vdW": [0.5, 1.31, -0.2, 2.0, 3.6], "RPBE": [0.64, 1.38, -1.1, 1.3, 3.0], "bonds_at_the_saddle": "C–H 1.56 Å", "log10_prefactor": 13.5}, {"step": "iPr-amd* → CH3CH(CH3)NC(CH3)NC(CH3)CH3* + H*", "rev-vdW-DF2": [0.5, 1.2, 1.0, 2.9, 4.3], "r²SCAN+rVV10": [0.32, 1.16, 1.5, 3.3, 4.6], "optB88-vdW": [0.64, 1.33, -0.3, 1.9, 3.4], "RPBE": [0.83, 1.72, -4.5, -1.6, 0.4], "bonds_at_the_saddle": "C–H 1.65 Å", "log10_prefactor": 13.5}], "CH3CH(CH2)CH3*": [{"step": "CH3CH(CH2)CH3* → CH3C(CH2)CH3* + H*", "values": "as above"}, {"step": "CH3CH(CH2)CH3* → CH3CH(CH)CH3* + H*", "values": "as above"}]}, "the_precursor_alone": {"about": "One dose and purge of the precursor on the clean face at 400 °C, in rev-vdW-DF2's simulation.", "gases_given_off_less_taken_up_per_nm2": {"H2(g)": 14, "CH3CN(g)": 4.7, "CH3CHCH2(g)": 4.7, "Ni(iPr-amd)2(g)": -3.7, "CH3CCH(g)": 2.0, "HCN(g)": 1.9, "HiPr-amd(g)": 1.8}, "left_on_each_nm2": {"C2*": 3.0, "N*": 2.9, "Al(iPr-amd)*": 0.051}, "one_of_its_routes": "3/2 NiAl(s) + Ni(iPr-amd)2(g) → 1/2 Ni5Al3(s) + HiPr-amd(g) + CH3CHCH2(g) + CH3CCH(g) + CH3CN(g) + 3/2 H2(g) + N*", "steps": [{"step": "Ni(iPr-amd)2(g) → Ni(iPr-amd)2*", "values": "as above"}, {"step": "Ni(iPr-amd)2* → Ni(iPr-amd)* + iPr-amd*", "values": "as above"}, {"step": "Ni(iPr-amd)* → Ni(CH3CH(CH2)NC(CH3)NCH(CH3)CH3)* + H*", "values": "as above"}, {"step": "Ni(CH3CH(CH2)NC(CH3)NCH(CH3)CH3)* → Ni* + CH3CH(CH2)NC(CH3)NCH(CH3)CH3*", "values": "as above"}, {"step": "CH3CH(CH2)NC(CH3)NCH(CH3)CH3* → CH3CH(CH3)NC(CH3)N* + CH3CHCH2*", "values": "as above"}, {"step": "CH3CH(CH3)NC(CH3)N* → CH3C(CH3)NC(CH3)N* + H*", "values": "as above"}, {"step": "CH3C(CH3)NC(CH3)N* → CH3C(CH2)NC(CH3)N* + H*", "values": "as above"}, {"step": "CH3C(CH2)NC(CH3)N* → CH3C(CH)NC(CH3)N* + H*", "values": "as above"}, {"step": "CH3C(CH)NC(CH3)N* → CH3C(CH)N* + CH3CN*", "values": "as above"}, {"step": "CH3C(CH)N* → CH3C(C)N* + H*", "values": "as above"}, {"step": "iPr-amd* + H* → HiPr-amd*", "values": "as above"}, {"step": "HiPr-amd* → HiPr-amd(g)", "values": "as above"}, {"step": "CH3C(C)N* → CH3CC* + N*", "values": "as above"}, {"step": "CH3CHCH2* → CH3CHCH2(g)", "values": "as above"}, {"step": "CH3CC* + H* → CH3CCH*", "values": "as above"}, {"step": "CH3CCH* → CH3CCH(g)", "values": "as above"}, {"step": "CH3CN* → CH3CN(g)", "values": "as above"}, {"step": "2 H* → H2*", "times": "3/2", "values": "as above"}, {"step": "H2* → H2(g)", "times": "3/2", "values": "as above"}, {"step": "Ni* → Ni(s)", "values": "as above"}, {"step": "5/2 NiAl(s) → 1/2 Ni5Al3(s) + Al*", "times": "3/5", "reaction_energy_eV": {"rev-vdW-DF2": 1.19, "r²SCAN+rVV10": 1.42, "optB88-vdW": 1.12, "RPBE": 1.33}}, {"step": "2/3 Ni(s) + Al* → 1/3 Ni2Al3(s)", "times": "3/2", "reaction_energy_eV": {"rev-vdW-DF2": -1.22, "r²SCAN+rVV10": -1.33, "optB88-vdW": -1.2, "RPBE": -1.33}}, {"step": "5/9 Ni2Al3(s) → 2/9 Ni5Al3(s) + Al*", "times": "9/10", "reaction_energy_eV": {"rev-vdW-DF2": 0.91, "r²SCAN+rVV10": 1.05, "optB88-vdW": 0.9, "RPBE": 1.02}}]}, "by_thermodynamics": {"about": "Each reactant's most favourable overall reaction by itself or with the film, whatever its rate, among the calculated solids and this network's gases, by rev-vdW-DF2's free energy at 300 °C.", "Ni(iPr-amd)2": {"reaction": "23/2 NiAl(s) + Ni(iPr-amd)2(g) → 5/2 Ni5Al3(s) + 4 AlN(s) + 15/2 C(s) + 17/2 CH4(g)", "electronic energy, and free energy at 200, 300 and 400 °C with each gas at 1 bar, in eV": {"rev-vdW-DF2": [-12.91, -17.78, -18.63, -19.46], "r²SCAN+rVV10": [-13.22, -18.09, -18.94, -19.77], "optB88-vdW": [-13.97, -18.84, -19.69, -20.52], "RPBE": [-11.65, -16.52, -17.37, -18.2]}, "agreement": "The functionals agree on the sign at 300 °C, where they differ by up to 2.32 eV, or 12% of its mean size."}, "Al(CH3CH(CH2)CH3)3": {"reaction": "2 NiAl(s) + Al(CH3CH(CH2)CH3)3(g) → Ni2Al3(s) + 21/4 C(s) + 27/4 CH4(g)", "electronic energy, and free energy at 200, 300 and 400 °C with each gas at 1 bar, in eV": {"rev-vdW-DF2": [-3.13, -6.94, -7.64, -8.32], "r²SCAN+rVV10": [-3.15, -6.96, -7.66, -8.35], "optB88-vdW": [-3.13, -6.94, -7.64, -8.32], "RPBE": [-3.36, -7.17, -7.88, -8.56]}, "agreement": "The functionals agree on the sign at 300 °C, where they differ by up to 0.24 eV, or 3% of its mean size."}}, "decomposition_in_the_gas": {"method": "Single points in Gaussian bases in our DFT code, on PBE0-D3(BJ) structures, for the single steps that a search with the learned potential OrbMol-v2 found likeliest. Saddles have transition-state theory's rates, and bonds that break without one a ceiling, from rejoining at every collision. The rates are for 10 Pa of the vapour in 100 Pa of N2, and are forward ones alone, so less is lost where the products rejoin. Surfaces, chains and routes of several steps aren't counted, and can be far faster. Against 5 measured rates of silanes' and aluminium alkyls' eliminations at high pressure, the rates were off by a mean factor of 18.1 in ωB97M-V, 19.8 in PBE0-D3(BJ) and 86.0 in r²SCAN-D4. As free-energy barriers, in ωB97M-V, 8 differences between them of over 0.2 eV (0.68 on average) were 29% off, and 100% had the right sign. So ωB97M-V missed our pass mark (tenfold, with differences under 50% off and 85% right in sign). No transition metal's rate was checked, nor the slowing at low pressure. These rates aren't in the simulation.", "Ni(iPr-amd)2": {"no_result": "It isn't given here."}, "Al(CH3CH(CH2)CH3)3": {"fastest_at_400_°C": "Al(CH3CH(CH2)CH3)3 → AlH(CH3CH(CH2)CH3)2 + CH3C(CH2)CH3", "doubts": ["Some of these results are doubtful; see the notes after them."], "log10 of the calculated channels' forward rate per second at 200, 300 and 400 °C": {"ωB97M-V": [1.4, 3.6, 5.1], "PBE0-D3(BJ)": [2.2, 4.3, 5.7], "r²SCAN-D4": [3.6, 5.4, 6.4], "ωB97M(2)": [1.1, 3.3, 4.9], "CCSD(T)": [1.1, 3.3, 4.9]}, "notes_on_the_results": {"doubts": ["This molecule is one of the check's. At 140 °C and high pressure, ωB97M-V's rate for single molecules is 280 times too fast."]}}}}, "simulated_growth": {"about": "Simulated every 25 °C. Growth is the metal's atoms a nm² in the last cycle, and counts from 0.15. It's unlimited, as in chemical vapour deposition, if it's over 30 or if a dose of the precursor by itself still deposits over a quarter as much after 200 to 1,900 s of it, on the shared steps, which lack any traps or routes that this cycle's add. That deposit may then still be changing, by tenfold or more. What one reactant deposits otherwise is named at about that share, and etching is a net loss of the metal. Such rates assume an endless supply of gas. Self-limited growth needn't be saturated, since the cycle may clear the residues that stop a reactant by itself. A window is where growth is self-limited, the metal's share of the deposit is within 9 at.% of the film's, the precursor doesn't go on depositing with its residues, and no foreign solid is named. One is named only if it's favoured at the end of every dose (in unlimited growth, of the precursor's), among the elements and the incomplete set of compounds, nearly all binary, that were calculated. The face also has to hold over one atom a nm² of each of its foreign elements, even if only in whole ligands, so a solid may be favoured within a window too. Of several, the one that gains most for each of its atoms is named, though another may be more stable. All four functionals put every checked deposition from a halide, a carbonyl or RuO4 too far uphill, by about half of its enthalpy's mean size, so a lack of growth, or etching, may be false even where they agree.", "doubt": "As the precursor lands, a ligand already lets go of much of its hold on the metal, so its binding includes that, and its first barriers aren't those of the whole molecule. Whether a search finds such a form is partly chance, and can make similar precursors' binding differ by over 2 eV. The precursor's carbon has no sink in the model's main runs, so any that stays shuts the face, and limits the growth by assumption. A lack of deposition by the precursor alone, or a window's upper end, is therefore no sign that it's stable. In the other limit, if its carbon can also become graphite with no barrier, which may be too easy, the precursor alone first goes on depositing at 450 °C in rev-vdW-DF2. Only bare C atoms and chains become graphite, so any other fragments can jam the face, and delay that by over 100 K.", "rev-vdW-DF2": {"outcomes": {"50 to 200 °C": "no growth of NiAl, with solid C favoured", "225 °C": "no growth of NiAl, with solid AlN favoured", "250 °C": "no growth of NiAl, with solid AlN favoured; the co-reactant by itself, from the clean face, goes on depositing its own metal", "275 °C": "the cycles deposit an excess of the co-reactant's metal, with solid AlN favoured; the co-reactant by itself, from the clean face, goes on depositing its own metal", "300 to 650 °C": "the cycles deposit an excess of the co-reactant's metal, with solid C favoured; the co-reactant by itself, from the clean face, goes on depositing its own metal"}, "°C": [100, 150, 200, 250, 300, 350, 400], "Ni in a cycle": [0, 0, 0.0066, 0.0062, 0, 0, 0], "Al in a cycle": [0, 0, 0.018, 0.19, 7.5, 70, 270], "Ni from the precursor alone, with no sink for its carbon": [0, 0.014, 0, 0, 0, 0, 0], "Ni from the precursor alone, if its residues can form solids, and its carbon graphite, with no barrier": [0, 0.014, 0.0052, 0.025, 0.015, 0, 0.019], "atoms from Al(CH3CH(CH2)CH3)3 alone, in one dose after a long exposure of the clean face": [0, 0, 0.021, 0.57, 8.9, 72, 280], "still_changing_in_the_last_cycle": "200 to 250 °C", "C left in broken ligands by its first dose": [16, 15, 11, 11, 7.4, 6.0, 6.1], "at_250_°C_where_the_cycles_give_no_growth": {"left_on_each_nm2": {"Al*": 13, "C2*": 3.4, "Al(iPr-amd)*": 1.2, "Al(CH3CH(CH2)CH3)*": 1.0}, "most_limiting_step": "The face is still slowly filling with C and N, of which the doses remove less than they bring."}}, "r²SCAN+rVV10": {"outcomes": {"50 to 175 °C": "no growth of NiAl, with solid C favoured", "200 to 225 °C": "no growth of NiAl, with solid AlN favoured", "250 to 575 °C": "no growth of NiAl, with solid C favoured", "600 to 625 °C": "no growth of NiAl, with solid C favoured; the co-reactant by itself, from the clean face, goes on depositing its own metal", "650 °C": "the cycles deposit an excess of the co-reactant's metal, with solid C favoured; the co-reactant by itself, from the clean face, goes on depositing its own metal"}, "°C": [100, 150, 200, 250, 300, 350, 400], "Ni in a cycle": [0, 0, 0, 0, 0, 0, 0], "Al in a cycle": [0, 0, 0, 0, 0, 0.0092, 0], "Ni from the precursor alone, with no sink for its carbon": [0, 0, 0, 0, 0, 0, 0], "Ni from the precursor alone, if its residues can form solids, and its carbon graphite, with no barrier": [0, 0, 0, 0, 0.0092, 0, 0], "still_changing_in_the_last_cycle": "325 to 350 °C", "C left in broken ligands by its first dose": [16, 16, 12, 11, 10, 10, 9.9], "at_400_°C_where_the_cycles_give_no_growth": {"left_on_each_nm2": {"Al*": 13, "Al(CH3CH(CH2)CH3)*": 3.2, "CHCC*": 2.8, "C2*": 2.1}}}, "optB88-vdW": {"outcomes": {"50 to 225 °C": "no growth of NiAl, with solid C favoured", "250 to 350 °C": "no growth of NiAl, with solid AlN favoured; the co-reactant by itself, from the clean face, goes on depositing its own metal", "375 to 400 °C": "the cycles deposit an excess of the co-reactant's metal, with solid AlN favoured; the co-reactant by itself, from the clean face, goes on depositing its own metal", "425 to 650 °C": "the cycles deposit an excess of the co-reactant's metal, with solid C favoured; the co-reactant by itself, from the clean face, goes on depositing its own metal"}, "°C": [100, 150, 200, 250, 300, 350, 400], "Ni in a cycle": [0, 0, 0.0051, 0, 0, 0, 0], "Al in a cycle": [0, 0, 0, 0, 0, 0, 240], "Ni from the precursor alone, with no sink for its carbon": [0, 0.026, 0.023, 0, 0, 0, 0], "Ni from the precursor alone, if its residues can form solids, and its carbon graphite, with no barrier": [0, 0.026, 0.023, 0.015, 0.02, 0, 0.012], "atoms from Al(CH3CH(CH2)CH3)3 alone, in one dose after a long exposure of the clean face": [0, 0, 0.017, 0.38, 6.2, 63, 380], "still_changing_in_the_last_cycle": "200 and 375 to 400 °C", "C left in broken ligands by its first dose": [13, 15, 10, 7.7, 2.6, 2.0, 2.3], "at_350_°C_where_the_cycles_give_no_growth": {"left_on_each_nm2": {"Al*": 13, "N*": 4.8, "C2*": 2.4, "Al(iPr-amd)*": 1.8}, "most_limiting_step": "CHC* + H* → C2H2*, in the dose and purge of Al(CH3CH(CH2)CH3)3. Its barrier on the bare face is 0.96 eV. Made ten times faster both ways, it raises the growth a few cycles later from 0.00037 to 0.00091, the most of 1 tried that pile up no residue. Over the last 20 of 200 more cycles the mean growth is 0.019 with that haste, and 0.00036 without."}}, "RPBE": {"outcomes": {"50 to 650 °C": "no growth of NiAl"}, "°C": [100, 150, 200, 250, 300, 350, 400], "Ni in a cycle": [0, 0, 0, 0, 0, 0, 0], "Al in a cycle": [0, 0, 0, 0, 0, 0, 0], "Ni from the precursor alone, with no sink for its carbon": [0, 0, 0, 0, 0, 0, 0], "Ni from the precursor alone, if its residues can form solids, and its carbon graphite, with no barrier": [0, 0, 0, 0, 0, 0, 0], "C left in broken ligands by its first dose": [0, 0, 0, 0, 0, 0, 0], "at_400_°C_where_the_cycles_give_no_growth": {"left_on_each_nm2": {}, "most_limiting_step": "Al(CH3CH(CH2)CH3)3* → Al(CH3CH(CH2)CH3)2* + CH3CH(CH2)CH3*, in the dose and purge of Al(CH3CH(CH2)CH3)3. Its barrier on the bare face is 0.24 eV. Made ten times faster both ways, it raises the growth a few cycles later from 8e-08 to 5.5e-07, the most of 19 tried that pile up no residue. Over the last 20 of 200 more cycles the mean growth is 7.5e-07 with that haste, and 8e-08 without."}}, "rev-vdW-DF2, if every adsorbate crowds every other": {"50 to 225 °C": "no growth of NiAl, with solid C favoured", "250 to 350 °C": "no growth of NiAl, with solid AlN favoured", "375 to 425 °C": "no growth of NiAl", "450 to 500 °C": "no growth of NiAl, with solid C favoured", "525 to 600 °C": "no growth of NiAl, with solid C favoured; the precursor by itself deposits more if its residues can form Ni3C (which is unstable to its elements at 300 °C, and so stands for an impure film)", "625 to 650 °C": "no growth of NiAl, with solid C favoured"}}, "one_simulated_cycle": {"about": "Cycle 8 of rev-vdW-DF2's simulation at 400 °C, on each nm². Only the largest amounts are given.", "doses": [{"dose": "Ni(iPr-amd)2", "gases_given_off_less_taken_up": {"CH3C(CH2)CH3(g)": 0.053, "H2(g)": 0.029}, "left_after_its_purge": {"Al*": 13, "C2*": 3.8, "Al(CH3CH(CH2)CH3)*": 2.8, "CHCC*": 0.59, "Al(iPr-amd)*": 0.053}, "change_in_solids": {"Al(s)": 0.054}}, {"dose": "Al(CH3CH(CH2)CH3)3", "gases_given_off_less_taken_up": {"CH3C(CH2)CH3(g)": 710, "H2(g)": 560, "Al(CH3CH(CH2)CH3)3(g)": -270, "CH3CCH(g)": 110, "C2H2(g)": 39, "CH3CH(CH3)CH3(g)": 0.048}, "left_after_its_purge": {"Al*": 13, "C2*": 3.8, "Al(CH3CH(CH2)CH3)*": 2.8, "CHCC*": 0.6, "Al(iPr-amd)*": 0.053}, "change_in_solids": {"Al(s)": 270}}]}, "simulated_window_up_to_400_°C": {"rev-vdW-DF2": "none", "r²SCAN+rVV10": "none", "optB88-vdW": "none", "RPBE": "none", "agreement": "No functional has one.", "rev-vdW-DF2, if every adsorbate crowds every other": "none"}}